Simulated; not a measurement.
{"formula": "SrPaO2N", "space_group": "I4/mcm", "property": "Bader charges", "method": {"name": "r²SCAN, with Bader's analysis of the density", "program": "our DFT code", "known_error": "In our tests on over 100 crystals, our DFT code's and VASP's mean charges of an element differed by 0.01 e in the median, and by about 0.3 e at most, in perchlorates, where our DFT code's match a calculation with all the electrons."}, "notes": ["A Bader charge is not an oxidation state: in a salt it's usually smaller, and in an alloy it also counts how the atoms share the space.", "Our own script averages the atoms' charges, and gives any maximum of the density on a bond between two like atoms of a non-metal or metalloid to those atoms.", "The values leave out spin–orbit coupling.", "The remaining notes are on the crystal's structure and ground state.", "Few compounds of Pa have been made, so a missing competing phase is likelier than usual.", "Where empty 5f levels set the gap, that in r²SCAN can be far narrower than a hybrid functional's, and we haven't tested it against measurement.", "With spin–orbit coupling a gap in r²SCAN is usually too narrow, so it needn't be nearer the real one than the gap without."], "structure": {"cell": {"a": 6.062, "c": 8.697}, "sites": [["Sr", "4b", 0, 0.5, 0.25], ["Pa", "4c", 0, 0, 0], ["O", "8h", 0.1722, 0.6722, 0], ["N", "4a", 0, 0, 0.25]], "relaxed_in": "r²SCAN", "starting_structure": "a calculated one from the Alexandria database"}, "values": {"mean_charges_e": {"Sr": 1.59, "Pa": 2.75, "O": -1.35, "N": -1.65}, "mean_basin_volumes_Å3": {"Sr": 17.6, "Pa": 15.9, "O": 14.4, "N": 17.5}}, "ground_state": {"method": "r²SCAN", "program": "our DFT code", "energy_above_hull_meV_per_atom": 25, "magnetic_order": "none"}, "run_times": {"this_property": ["Our DFT code, r²SCAN single point with Bader charges (10 atoms, 6×6×6 k-mesh): 31 s on 4 vCPUs (Intel Xeon)."]}}